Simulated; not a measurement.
{"formula": "MnFe2", "space_group": "Cmcm", "property": "plasma frequency and Fermi velocity", "method": {"name": "r²SCAN", "program": "The DFT code and BoltzTraP2 26.3.1", "known_error": "In our tests on 28 metals, its plasma frequencies missed the measured ones by 13% in the median and were mostly too high, most of all in the magnets Fe and FeSn, at 1.7 and 2.6 times the measured."}, "notes": ["BoltzTraP2 interpolated the bands from 1110 irreducible k-points. The sums over the Fermi surface are at 300 K, without spin–orbit coupling. The plasma frequency is Drude's, unscreened. All electrons are taken to have one mean free path λ, which isn't calculated. Correlations that make electrons heavier are left out.", "These are the figures of the magnetic order that is given, and can change much with that order.", "The remaining notes are on the crystal's structure and ground state.", "r²SCAN puts the magnetic metals Cr, Fe and Co too low in energy beside many of their compounds, so one that has been made can seem unstable, most of all where that element is among its competing phases.", "r²SCAN can give a metal moments that are too large, or that the real one lacks, and can choose the wrong order.", "r²SCAN's large moments on Mn made several metals' volumes over 5% too large in our tests."], "caution": "The crystal's structure or ground state is in some doubt; see the notes after the results.", "structure": {"cell": {"a": 2.521, "b": 14.398, "c": 4.323}, "sites": [["Mn", "4c", 0, 0.1174, 0.25], ["Fe", "4c", 0, 0.4533, 0.25], ["Fe", "4c", 0, 0.7871, 0.25]], "relaxed_in": "r²SCAN", "starting_structure": "a calculated one from the Alexandria database"}, "values": {"plasma_frequency_eV": 5.97, "rms_fermi_velocity_1e5_m_per_s": 5.36, "resistivity_times_mean_free_path_1e-16_ohm_m2": 9.77, "lowest_plasma_frequency_eV": 5.54, "highest_plasma_frequency_eV": 6.18, "resistivity_times_mean_free_path_along_best_axis_1e-16_ohm_m2": 7.86, "resistivity_times_mean_free_path_along_worst_axis_1e-16_ohm_m2": 13.1, "spin_polarisation_of_current_percent": 71}, "ground_state": {"method": "r²SCAN", "program": "dft", "energy_above_hull_meV_per_atom": 161, "magnetic_order": "ferromagnetic", "kind_of_order_is_decided_in_this_method": false}, "notes_on_the_results": {"notes": ["The plasma frequency is 6.18 eV along c, 6.17 along a and 5.54 along b, with a root mean square of 5.97.", "The resistivity times λ is 7.86 × 10⁻¹⁶ Ω m² along c, 9.66 along a and 13.1 along b, with a harmonic mean of 9.77.", "The mean plasma frequency is 5.52 eV for the majority spin and 2.28 eV for the minority spin, which add in squares. In these sums the two spins have 0.15 and 0.48 states per eV and atom, with root-mean-square velocities of 10.2 and 2.34 × 10⁵ m/s. With one relaxation time, the current's spin polarisation is 71%, in favour of the majority spin.", "The remaining notes are on the crystal's structure and ground state.", "The magnetic order is undecided, since the lowest states are too close to rank with confidence."]}, "run_times": {"this_property": ["r²SCAN single point with band energies, 6 runs (6 atoms, 1,120 k-points, spin-polarised): from 13 s (bands at 170 k-points) to 24 s (bands at 555 k-points) on 16 vCPUs (AMD EPYC), summing to 1.9 min.", "BoltzTraP2, band interpolation and Boltzmann transport, 3 runs (6 atoms, 12 bands): from 27 s (170 irreducible k-points) to 34 s (1,110 irreducible k-points) on 4 vCPUs (AMD EPYC), summing to 91 s.", "Together these used 36 vCPU-minutes."]}}